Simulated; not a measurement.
{"formula": "C9H10EuN3O9", "space_group": "P-1", "property": "Mössbauer parameters", "of": {"nucleus": "151Eu"}, "method": {"name": "r²SCAN+rVV10", "program": "dft", "known_error": "In our tests its isomer shifts missed 26 measured ones by 1.3 mm/s on average, of a range of 14."}, "notes": ["The parameters are for atoms at rest. Velocities are for the γ ray of 21.54 keV. The coupling is eQVzz, for the ground level's tabulated quadrupole moment Q of +903 mb (Stone, IAEA, INDC(NDS)-0833, 2021).", "The isomer shift is against EuF₃, from the density at the nucleus by a straight line that is fitted to the measured shifts of 26 sites. It spreads the shifts of Eu(II) about half as widely again as they are measured. For Eu(III) it has held only in oxides and a fluoride. Beside Cl and Br, r²SCAN left that ion partly divalent, and its shift 4 mm/s too low. We haven't compared this nucleus's calculated couplings with measured ones.", "Spin–orbit coupling is left out, which can move the gradients at and beside Eu. In our tests it moved some heavy elements' by next to nothing, and Bi's in Bi₂Se₃ by over half.", "The gradients are those of the magnetic state, whose order, uneven filling of the orbitals or slight distortion can give a site a gradient or an asymmetry that the structure's symmetry forbids.", "The line was fitted to shifts from −13.6 to +0.8 mm/s, so one outside that range may be further off.", "The remaining notes are on the crystal's structure and ground state.", "r²SCAN puts Eu's filled 4f levels too high, which narrows the gap of a compound of divalent Eu or closes it, and its volume can be 5% too small. It also binds trivalent Eu too weakly, by about 0.6 eV for each Eu atom beyond its usual error, in our test against measurement.", "Beside the open 4f shell of trivalent Ce, Eu or Yb, the gap in r²SCAN+rVV10 usually opens at the 4f levels, and was 4 to 8 times too narrow in our tests on five oxides.", "r²SCAN+rVV10 can choose the wrong magnetic order, or give one to a crystal that really has none."], "caution": "The crystal's structure or ground state is in some doubt; see the notes after the results.", "structure": {"cell": {"a": 7.995, "b": 9.111, "c": 10.081, "alpha": 66.05, "beta": 73.41, "gamma": 81.64}, "sites": [["Eu", "2i", 0.1199, 0.4428, 0.2049], ["C", "2i", 0.0263, 0.5887, 0.4562], ["C", "2i", 0.0659, 0.7833, 0.8888], ["C", "2i", 0.1822, 0.9175, 0.8449], ["C", "2i", 0.223, 0.9513, 0.9575], ["C", "2i", 0.2509, 1.0043, 0.6937], ["C", "2i", 0.3312, 0.0735, 0.9225], ["C", "2i", 0.3663, 0.1236, 0.6577], ["C", "2i", 0.4054, 0.1572, 0.7697], ["C", "2i", 0.4776, 0.4652, 0.9491], ["O", "2i", -0.0115, 0.786, 0.794], ["O", "2i", 0.013, 0.3222, 0.4705], ["O", "2i", 0.0493, 0.671, 0.0155], ["O", "2i", 0.1041, 0.6299, 0.3211], ["O", "2i", 0.1812, 0.9573, 0.367], ["O", "2i", 0.1958, 0.5094, 0.7264], ["O", "2i", 0.321, 0.4359, 0.9728], ["O", "2i", 0.3394, 0.2293, 0.2857], ["O", "2i", 0.3983, 0.5568, 0.1506], ["N", "2i", 0.4478, 0.6864, 0.4555], ["N", "2i", 0.4603, 0.2239, 0.5215], ["N", "2i", 0.4791, 0.7239, 0.3079], ["H", "2i", 0.0944, 0.0296, 0.319], ["H", "2i", 0.1218, 0.8574, 0.4314], ["H", "2i", 0.1648, 0.8794, 0.0741], ["H", "2i", 0.2197, 0.9778, 0.608], ["H", "2i", 0.2516, 0.4694, 0.8099], ["H", "2i", 0.2812, 0.5696, 0.6348], ["H", "2i", 0.3007, 0.1185, 0.3268], ["H", "2i", 0.3578, 0.1021, 1.0087], ["H", "2i", 0.3973, 0.2348, 0.3578], ["H", "2i", 0.421, 0.6637, 0.267]], "relaxed_in": "r²SCAN+rVV10", "starting_structure": "a measured one from the Crystallography Open Database"}, "values": {"sites": {"Eu": {"isomer_shift_mm_per_s": 1.5, "quadrupole_coupling_mm_per_s": null}}}, "ground_state": {"method": "r²SCAN+rVV10", "program": "dft", "energy_above_hull_meV_per_atom": 159, "magnetic_order": "ferromagnetic", "kind_of_order_is_decided_in_this_method": false}, "notes_on_the_results": {"notes": ["At Eu the calculation gives a quadrupole coupling eQVzz of +10.08 mm/s, from Vzz = +8.02 at 59° to its shortest bond (to O) and η = 0.22, with Vzz in 10²¹ V/m².", "No quadrupole coupling is given as a value, since the f shell isn't half full, and this calculation can't be relied on for which of its orbitals are filled.", "No hyperfine field is given, since in our tests at Eu and Gd its contact part was 3 to 8 times the whole measured field.", "The remaining notes are on the crystal's structure and ground state.", "Its Eu has a moment of about 6 μB, which marks it as trivalent, or nearly so. The real trivalent ion has no moment in its ground state, since its orbital moment, which is left out here, cancels its spin. r²SCAN+rVV10 also puts its one empty majority-spin 4f level at or just above the Fermi level, which closes any real gap or makes it far too narrow.", "The magnetic order is undecided, since the lowest states are too close to rank with confidence."]}, "run_times": {"this_property": ["r²SCAN+rVV10 single point with electric field gradients (64 atoms, 60 k-points, spin-polarised): 3.3 min on 16 vCPUs (AMD EPYC)."]}}